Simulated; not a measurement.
{"formula": "Li3CuO3", "space_group": "P4_2/mnm", "property": "effective masses", "method": {"name": "r²SCAN without spin–orbit coupling or phonons, as the bare bands' conductivity masses, averaged over each edge's carriers at 300 K", "program": "The DFT code and BoltzTraP2 26.3.1"}, "notes": ["A carrier's mass is the harmonic mean over directions.", "The distance to the next band is the least at one k-point, among the states within 0.1 eV of the edge.", "Coordinates of k are in the reciprocal axes of the conventional cell.", "The remaining notes are on the crystal's structure and ground state.", "In our tests on oxides and fluorides of Cu or Ag that is beyond divalent, the gap in r²SCAN was typically 45 to 65% narrower than HSE06's, which may itself be too wide."], "caution": "Some of these results are doubtful; see the notes after them.", "values": {"electron_mass_mₑ": 1.7, "electron_masses_by_direction_mₑ": {"in the ab plane": 1.2, "along c": 5.9}, "electron_density_of_states_mass_mₑ": 2.9, "effective_density_of_conduction_states_at_300_K_per_cm3": 1.2e+20, "conduction_bottom_at": "A", "distance_to_the_next_conduction_band_eV": 0.0, "hole_mass_mₑ": 9.6, "hole_masses_by_direction_mₑ": {"in the ab plane": 8.2, "along c": 14}, "hole_density_of_states_mass_mₑ": 19, "effective_density_of_valence_states_at_300_K_per_cm3": 2.1e+21, "valence_top_at": "near k = (0.42, 0.08, 0)", "distance_to_the_next_valence_band_eV": 0.0}, "structure": {"cell": {"a": 8.658, "c": 3.563}, "sites": [["Li", "4f", 0.167, 0.167, 0], ["Li", "8i", 0.1404, 0.603, 0], ["Cu", "4f", 0.3867, 0.3867, 0], ["O", "4g", 0.3985, 0.6015, 0], ["O", "8i", 0.1776, 0.3877, 0]], "relaxed_in": "r²SCAN", "starting_structure": "a calculated one from the Materials Project"}, "ground_state": {"method": "r²SCAN", "program": "dft", "energy_above_hull_meV_per_atom": 0, "magnetic_order": "none"}, "notes_on_the_results": {"notes": ["Two bands meet at the conduction bottom.", "HSE06 puts the valence top at Γ, so the holes' masses may differ from these.", "The gap of these bands, 1.59 eV, is well under HSE06's with spin–orbit coupling, 2.93, but HSE06 can overstate the gaps of such compounds, so either may be the nearer."], "on_the_method": {"known_error": "We have no test on bands as narrow as its holes', whose masses depend strongly on the functional, and whose real carriers often hop as small polarons."}}, "run_times": {"this_property": ["r²SCAN single point with band energies, 5 runs (28 atoms, 32 k-points): from 8 s (bands at 33 k-points) to 25 s (bands at 320 k-points) on 16 vCPUs (AMD EPYC), summing to 87 s.", "r²SCAN single point with band energies (28 atoms, 32 k-points, bands at 1 k-point): 10 s on 4 vCPUs (AMD EPYC).", "BoltzTraP2, band interpolation and Boltzmann transport (28 atoms, 15 bands, 411 irreducible k-points): 7 s on 4 vCPUs (AMD EPYC).", "Together these used 24 vCPU-minutes."]}}